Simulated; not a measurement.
{"formula": "Nb(S2)(P2S6)", "space_group": "Cmce", "property": "orbital make-up of the electronic states", "method": {"name": "r²SCAN+rVV10, with Löwdin's projections of the states", "program": "our DFT code", "known_error": "In our tests on 61 crystals, our DFT code and VASP agreed within 0.05 eV on a centre and 1 point on a share nine times in ten, but another choice of orbitals often changes a share by 10 to 60% of itself, and typically moves a centre by 0.1 eV, or by 0.3 for an early metal's d and 0.7 for a metal's p."}, "notes": ["Our DFT code projects the states on free atoms' orbitals, made orthogonal by Löwdin's method, and our own script averages over energy, so counts and shares are approximate.", "A shell's centre is the mean energy of the middle 80% of its filled states, over all its element's atoms, and its marks are the means around their 10% and 90% points. Its count includes its share of the bonds, so a formally empty shell has one too.", "Energies are from the valence-band top, and states are counted down to −17 eV. A shell may have gaps between its marks, so its centre is a mean and needn't be a level. Weight in a distant band can pull a mark far out, and the centre too.", "The shares of the highest filled and the lowest empty state are means over any states that are degenerate with them. Those within 0.3 eV can differ, since a flatter band nearby can outweigh that state.", "The rest of the states lies in shells that aren't named, such as most elements' outer s, or in no orbital, as between the atoms. Most metals' empty p shells aren't projected on, so their neighbours' counts and shares take in part of that weight.", "The remaining notes are on the crystal's structure and ground state.", "A real form can lie above another if it is made at high pressure or temperature. DFT can also misrank two forms, as r²SCAN puts rutile above anatase, and hcp Co above bcc.", "The gap in r²SCAN+rVV10 is typically 20 to 30% too narrow, by our tests."], "values": {"filled_shells": {"Nb 4d": {"electrons_per_atom": 4.0, "centre_eV": -2.98, "lower_mark_eV": null, "upper_mark_eV": -0.1}, "P 3p": {"electrons_per_atom": 2.8, "centre_eV": null, "lower_mark_eV": null, "upper_mark_eV": -4.1}, "S 3p": {"electrons_per_atom": 4.3, "centre_eV": -3.39, "lower_mark_eV": -6.9, "upper_mark_eV": -1.2}}, "shares_within_0.3_eV_of_the_valence_band_top_percent": {"Nb 4d": 67, "S 3p": 28, "P 3p": 1, "the rest": 4}, "shares_within_0.3_eV_of_the_conduction_band_bottom_percent": {"S 3p": 53, "P 3p": 17, "Nb 4d": 4, "the rest": 26}, "shares_of_the_highest_filled_state_percent": {"Nb 4d": 64, "S 3p": 31, "P 3p": 1, "the rest": 4}, "shares_of_the_lowest_empty_state_percent": {"S 3p": 52, "P 3p": 20, "Nb 4d": 2, "the rest": 26}}, "structure": {"cell": {"a": 20.206, "b": 11.619, "c": 9.576}, "sites": [["Nb", "8d", 0.0705, 0, 0], ["P", "16g", 0.1889, 0.1862, 0.0162], ["S", "8f", 0, 0.014, 0.7845], ["S", "8f", 0, 0.143, 0.1253], ["S", "16g", 0.113, 0.1896, 0.8822], ["S", "16g", 0.1668, 0.0754, 0.1673], ["S", "16g", 0.2178, 0.1476, 0.5778]], "relaxed_in": "r²SCAN+rVV10", "starting_structure": "a measured one from the Crystallography Open Database"}, "ground_state": {"method": "r²SCAN+rVV10", "program": "our DFT code", "energy_above_hull_meV_per_atom": 10, "magnetic_order": "none"}, "notes_on_the_results": {"notes": ["Part of P 3p lies far down, among the s bands, which pull its lower mark down to −14.2 eV, and can pull its centre too, which comes out at −8.21 eV, so neither is given as a value.", "Part of Nb 4d lies far down, among the s bands, which pull its lower mark down to −9.4 eV, so that isn't given as a value.", "The remaining notes are on the crystal's structure and ground state.", "The crystal lies 10 meV per atom above another structure of this formula, a measured one (COD 1536801) in space group P-4n2."]}, "run_times": {"this_property": ["Our DFT code, r²SCAN+rVV10 single point with density of states (44 atoms, 3×3×3 k-mesh, 6×6×6 k-mesh for the density of states): 2.9 min on 16 vCPUs (AMD EPYC)."]}}